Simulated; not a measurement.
{"formula": "CrNi8Ir2", "space_group": "C2/m", "property": "plasma frequency and Fermi velocity", "method": {"name": "r²SCAN", "program": "The DFT code and BoltzTraP2 26.3.1", "known_error": "In our tests on 28 metals, its plasma frequencies missed the measured ones by 13% in the median and were mostly too high, most of all in the magnets Fe and FeSn, at 1.7 and 2.6 times the measured."}, "notes": ["BoltzTraP2 interpolated the bands from 9898 irreducible k-points. The sums over the Fermi surface are at 300 K, without spin–orbit coupling. The plasma frequency is Drude's, unscreened. All electrons are taken to have one mean free path λ, which isn't calculated. Correlations that make electrons heavier are left out.", "These are the figures of the magnetic order that is given, and can change much with that order.", "The remaining notes are on the crystal's structure and ground state.", "r²SCAN puts the magnetic metals Cr, Fe and Co too low in energy beside many of their compounds, so one that has been made can seem unstable, most of all where that element is among its competing phases.", "r²SCAN can give a metal moments that are too large, or that the real one lacks, and can choose the wrong order."], "structure": {"cell": {"a": 12.832, "b": 3.594, "c": 5.686, "beta": 105.85}, "sites": [["Cr", "2a", 0, 0, 0], ["Ni", "4i", 0.0876, 0, 0.4526], ["Ni", "4i", 0.1805, 0, 0.9132], ["Ni", "4i", 0.3665, 0, 0.8193], ["Ni", "4i", 0.4547, 0, 0.2721], ["Ir", "4i", 0.2748, 0, 0.3595]], "relaxed_in": "r²SCAN", "starting_structure": "a calculated one from the Alexandria database"}, "values": {"plasma_frequency_eV": 3.32, "rms_fermi_velocity_1e5_m_per_s": 2.1, "resistivity_times_mean_free_path_1e-16_ohm_m2": 10.8, "lowest_plasma_frequency_eV": 2.83, "highest_plasma_frequency_eV": 3.84, "resistivity_times_mean_free_path_along_best_axis_1e-16_ohm_m2": 8.47, "resistivity_times_mean_free_path_along_worst_axis_1e-16_ohm_m2": 14.1, "spin_polarisation_of_current_percent": -9}, "ground_state": {"method": "r²SCAN", "program": "dft", "energy_above_hull_meV_per_atom": 94, "magnetic_order": "ferrimagnetic"}, "notes_on_the_results": {"notes": ["The plasma frequency is 3.84 eV along b, 3.20 at 31° from [101] and 2.83 at 12° from [10−1], with a root mean square of 3.32.", "The resistivity times λ is 8.47 × 10⁻¹⁶ Ω m² along b, 11.4 at 32° from the normal to the ab plane and 14.1 at 11° from [10−1], with a harmonic mean of 10.8.", "The mean plasma frequency is 2.24 eV for the majority spin and 2.45 eV for the minority spin, which add in squares. In these sums the two spins have 0.25 and 0.85 states per eV and atom, with root-mean-square velocities of 2.96 and 1.76 × 10⁵ m/s. With one relaxation time, the current's spin polarisation is 9%, in favour of the minority spin."]}, "run_times": {"this_property": ["r²SCAN single point with band energies, 46 runs (11 atoms, 800 k-points, spin-polarised): from 25 s (bands at 373 k-points) to 60 s (bands at 320 k-points) on 16 vCPUs (AMD EPYC), summing to 32 min.", "BoltzTraP2, band interpolation and Boltzmann transport, 3 runs (11 atoms): from 7 s (21 bands, 482 irreducible k-points) to 11 s (21 bands, 1,217 irreducible k-points) on 4 vCPUs (AMD EPYC), summing to 27 s.", "BoltzTraP2, band interpolation and Boltzmann transport, 2 runs (11 atoms, 21 bands): 42 s (3,724 irreducible k-points) and 4.5 min (9,898 irreducible k-points) on 32 vCPUs (Intel Xeon).", "Together these used 11 vCPU-hours."]}}